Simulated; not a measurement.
{"formula": "HfTcFeSb", "space_group": "F-43m", "property": "Mössbauer parameters", "of": {"nucleus": "121Sb"}, "method": {"name": "r²SCAN", "program": "dft", "known_error": "In our tests its isomer shifts missed 16 measured ones by 0.5 mm/s on average, and its quadrupole couplings missed 83 measured ones of various elements, three of them Sb's, by 10% in the median."}, "notes": ["The parameters are for atoms at rest. Velocities are for the γ ray of 37.13 keV.", "The isomer shift is against InSb, from the density at the nucleus by a straight line that is fitted to the measured shifts of 16 sites. In our tests that line put InSb itself at +0.47 mm/s, and not at zero. How well it ranks similar crystals hasn't been tested.", "The values leave out spin–orbit coupling.", "The remaining notes are on the crystal's structure and ground state.", "r²SCAN puts the magnetic metals Cr, Fe and Co too low in energy beside many of their compounds, so one that has been made can seem unstable, most of all where that element is among its competing phases."], "caution": "The crystal's structure or ground state is in some doubt; see the notes after the results.", "structure": {"cell": {"a": 6.31}, "sites": [["Hf", "4a", 0, 0, 0], ["Tc", "4c", 0.25, 0.25, 0.25], ["Fe", "4d", 0.75, 0.75, 0.75], ["Sb", "4b", 0.5, 0.5, 0.5]], "relaxed_in": "r²SCAN", "starting_structure": "a calculated one from the Open Quantum Materials Database"}, "values": {"sites": {"Sb": {"isomer_shift_mm_per_s": 4.06, "quadrupole_coupling_mm_per_s": 0}}}, "ground_state": {"method": "r²SCAN", "program": "dft", "energy_above_hull_meV_per_atom": 169, "magnetic_order": "none"}, "notes_on_the_results": {"notes": ["By Löwdin's projections, Sb's valence shell holds 1.38 s and 3.41 p electrons. These counts move charge from anions to cations, so they compare only between sites with like neighbours, and to about 0.03 electron. In a few test crystals an s electron was worth about −19 mm/s of shift, and a p electron +1.", "The remaining notes are on the crystal's structure and ground state.", "Without spin–orbit coupling, a narrow gap in r²SCAN of a compound of Sb, Te, Hg or Tl can be too wide as well as too narrow."]}, "run_times": {"this_property": ["r²SCAN single point with electric field gradients (4 atoms, 9×9×9 k-mesh): 11 s on 4 vCPUs (Intel Xeon).", "r²SCAN single point (4 atoms, 9×9×9 k-mesh): 11 s on 4 vCPUs (Intel Xeon).", "Together these used 88 vCPU-seconds."]}}